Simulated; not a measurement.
{"material": "amorphous Sn₁₅Ge₁₂Se₇₃", "nominal_atomic_percent": {"Ge": 12.0, "Se": 73.0, "Sn": 15.0}, "how_its_cells_were_made": "A learned potential (a NEP) cooled 6 melts of about 100 atoms (starting temperature 1200 K) at 0.7 K/ps, under 0.3 GPa, and another, PET-MAD, annealed them. VASP, in r²SCAN+rVV10 without spin, then relaxed each glass's atoms and volume at 0 K. The melts were cooled under a load, which was chosen to bring six trial glasses near their measured densities. So fast a quench leaves more disorder than a real glass has, and the composition may really crystallise or unmix.", "cell": "Number 3 of 6. One cell's values scatter about the glass's.", "atoms_in_the_cell": {"Ge": 12, "Se": 73, "Sn": 15}, "structure": {"method": "A learned potential's quench, last relaxed in r²SCAN+rVV10 by our DFT code.", "cubic_cell_side_angstrom": 14.576, "positions_angstrom": {"Ge": [[6.64, 10.42, 7.44], [4.07, 9.54, 13.51], [10.17, 13.73, 1.76], [10.46, 10.43, 11.82], [0.13, 3.56, 13.73], [7.75, 7.53, 5.71], [6.33, 3.58, 1.43], [0.4, 7.85, 3.55], [0.09, 6.89, 6.88], [14.02, 2.28, 8.57], [6.43, 5.16, 7.9], [7.47, 1.61, 11.12]], "Se": [[5.13, 1.54, 1.53], [1.19, 4.75, 7.05], [14.5, 9.09, 9.55], [11.66, 0.31, 0.28], [13.24, 7.14, 5.02], [13.07, 7.4, 12.78], [13.01, 10.91, 9.37], [0.04, 10.09, 0.6], [2.28, 10.1, 12.03], [8.65, 11.69, 11.06], [12.95, 11.26, 6.0], [10.17, 8.58, 10.37], [3.8, 13.15, 14.43], [2.37, 0.4, 4.43], [11.86, 3.74, 3.32], [13.8, 3.79, 10.41], [8.12, 13.17, 0.62], [9.63, 1.21, 11.99], [2.26, 12.53, 1.47], [9.46, 0.67, 3.45], [5.63, 6.63, 6.22], [7.1, 6.43, 9.77], [8.83, 6.85, 13.92], [4.3, 14.08, 8.36], [3.37, 4.38, 4.12], [13.38, 7.12, 8.87], [7.1, 12.34, 3.45], [6.33, 3.52, 11.94], [5.12, 7.17, 1.47], [12.61, 11.44, 11.62], [0.74, 2.31, 1.1], [14.4, 10.1, 2.92], [13.64, 0.29, 3.97], [1.2, 3.85, 4.88], [7.96, 1.7, 8.77], [3.18, 12.03, 10.98], [9.41, 5.8, 5.72], [3.15, 8.2, 0.73], [8.54, 8.99, 7.36], [12.92, 3.35, 6.75], [5.46, 10.31, 9.51], [10.22, 10.26, 14.17], [2.97, 4.83, 11.39], [1.69, 8.65, 6.76], [0.4, 12.44, 6.01], [1.76, 5.32, 13.39], [6.61, 4.48, 3.56], [0.68, 6.25, 1.82], [5.37, 11.4, 14.25], [8.56, 3.05, 0.66], [1.69, 1.63, 8.19], [2.48, 7.75, 4.71], [11.11, 11.85, 2.76], [5.4, 5.26, 14.55], [10.26, 4.46, 11.27], [1.79, 13.8, 11.68], [14.29, 2.06, 11.97], [1.62, 11.97, 7.97], [5.74, 8.11, 12.68], [6.36, 1.28, 5.36], [7.59, 12.56, 7.28], [3.29, 12.97, 3.59], [4.96, 10.02, 5.84], [6.15, 14.31, 11.68], [11.19, 12.68, 6.68], [4.51, 3.81, 8.3], [8.46, 4.06, 7.24], [7.98, 8.37, 3.52], [13.01, 0.2, 9.14], [12.43, 4.16, 14.19], [11.47, 7.65, 2.1], [10.94, 2.08, 6.77], [2.73, 6.66, 9.94]], "Sn": [[9.22, 11.14, 4.67], [5.06, 7.88, 10.24], [12.37, 8.96, 0.07], [10.66, 6.82, 12.12], [8.41, 4.47, 13.08], [0.9, 14.06, 9.29], [4.3, 2.0, 3.91], [12.82, 5.51, 1.75], [5.4, 13.12, 5.78], [5.57, 1.54, 7.84], [12.93, 1.77, 1.96], [11.37, 0.16, 5.07], [8.95, 5.51, 2.83], [8.42, 13.63, 12.7], [5.71, 10.09, 3.22]]}}, "density": {"method": "The volume that VASP's r²SCAN+rVV10 gave after the learned potential's quench.", "known_error": "It was about 4% under the measured density in 32 chalcogenide glasses and films.", "g_per_cm3": 4.51}, "thermal_conductivity": {"method": "Calculated by the harmonic theory of Allen and Feldman, in r²SCAN+rVV10 without spin, by our plane-wave PAW DFT code. That relaxed the cell's atoms again at its volume, to 0.003 eV/Å, and found its force constants by perturbation theory, at 300 eV and Γ. They were interpolated to 4×4×4 wavevectors, with the long-ranged forces of the Born charges. A mode's diffusivity sums its couplings to the others by the heat flux, and we gave that sum's delta function a Gaussian's standard deviation of 0.36 meV, which is four spacings of the lower half of the modes. The modes have Bose–Einstein statistics, and the structure is frozen at every temperature. Anharmonicity, the long free paths of sound waves, any electrons' heat and a film's interfaces are left out.", "known_error": "It usually reads low, and it failed its check on changes. For about 35 chalcogenide glasses and films at room temperature, it gave a median of about 0.75 of the measured value, and 0.6 to 1.15 for eight in ten. Most bulk selenides read about 0.7, as did Ge₂Sb₂Te₅, the best-measured film, while one laboratory's films and two Te-rich glasses mostly read high. It followed the changes among bulk Ge–Ga–Se glasses, but among like tellurides it did worse than assuming none. Other temperatures are unchecked, and many such glasses soften or crystallise below 600 K.", "at_300_k_w_per_m_k": 0.151, "along_x_y_and_z_at_300_k_w_per_m_k": [0.107, 0.172, 0.173], "by_temperature_w_per_m_k": {"100 K": 0.137, "150 K": 0.145, "200 K": 0.148, "250 K": 0.15, "300 K": 0.151, "400 K": 0.152, "500 K": 0.152, "600 K": 0.152}}, "dielectric_response": {"method": "Perturbation theory in r²SCAN+rVV10 by our DFT code, on one shifted k-point, with the ions' part from the harmonic modes at Γ. One soft mode can dominate that part in a cell.", "known_error": "These weren't checked against measurements, and defect levels in a quenched cell's gap can inflate them. In 99 chalcogenide cells the electronic constant was a median 6% above that of a method in VASP, and the static one 9%. In this cell, the program warned that the k-points may be too few for this response.", "electronic_dielectric_constant": 7.36, "static_dielectric_constant": 12.4, "mean_born_charges_e": {"Ge": 2.51, "Se": -0.99, "Sn": 2.83}}, "run_times": ["r²SCAN+rVV10 relaxation, perturbation theory with a field and Allen–Feldman sums in our DFT code (100 atoms): 1,106 s on 16 vCPUs (AMD EPYC)."]}